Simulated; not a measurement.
{"formula": "La4Ni3O10", "space_group": "Cmce", "property": "sound speeds, the Debye temperature, and rough estimates of the thermal conductivity", "method": {"name": "Christoffel's equation for sound, starting from the crystal as relaxed in rVV10", "program": "VASP 6.6.1", "in_general": "The elastic constants, from strained cells in the ground state's own method, give the speeds and the Debye temperature. Cahill's model gives the conductivity of a glass, and Slack's formula a rough one for the crystal, with no scattering calculated and the anharmonicity guessed from Poisson's ratio. In our test on 51 measured crystals, with r²SCAN's elastic constants, Slack's was typically off by a factor of 2.6, either way. The ground state's own program gives the stresses. Our own scripts fit the elastic constants to them, and apply the published formulas.", "caveats": ["The ground state's runs didn't search the filling of the open d or f shell, so a state of lower energy, perhaps with a gap, may have been missed."]}, "caution": "Some of these results are doubtful; see the notes after them.", "structure": {"cell": {"a": 5.457, "b": 28.121, "c": 5.572}, "sites": [["La", "8f", 0, 0.0678, 0.4983], ["La", "8f", 0, 0.1987, 0.4884], ["Ni", "4a", 0, 0, 0], ["Ni", "8f", 0, 0.1386, 0.9972], ["O", "8e", 0.25, 0.0096, 0.25], ["O", "8e", 0.25, 0.1323, 0.25], ["O", "8e", 0.25, 0.3533, 0.25], ["O", "8f", 0, 0.0685, 0.9377], ["O", "8f", 0, 0.2165, 0.0428]], "relaxed_in": "rVV10", "starting_structure": "a measured one from the Crystallography Open Database"}, "values": {"longitudinal_sound_speed_of_a_polycrystal_in_km/s": null, "shear_sound_speed_of_a_polycrystal_in_km/s": null, "Debye_mean_of_the_sound_speeds_in_km/s": null, "highest_sound_speed_in_any_direction_in_km/s": null, "lowest_sound_speed_in_any_direction_in_km/s": null, "acoustic_impedance_of_a_polycrystal_in_MRayl": null, "Debye_temperature_from_the_elastic_constants_in_K": null, "least_lattice_thermal_conductivity_at_300_K_by_Cahill's_model_in_W/(m_K)": null, "lattice_thermal_conductivity_at_300_K_by_Slack's_formula_in_W/(m_K)": null}, "notes_on_the_results": {"notes": ["Sound, from the elastic constants by VASP's rVV10: not settled, since a strained cell's calculation failed."]}, "run_times": {"this_calculation": ["The learned potential PET-OMat, finite-difference Hessian to precondition DFT's relaxation (34 atoms): 16 s on 4 vCPUs (AMD EPYC).", "VASP, rVV10 relaxation in a fixed cell for the elastic constants, unfinished (34 atoms, 8×8×8 k-mesh, spin-polarised): 5.0 h on 32 vCPUs (AMD EPYC).", "Together these used 160 vCPU-hours."]}}